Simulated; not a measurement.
{"formula": "SiC", "crystal": "3C-SiC", "space_group": "F-43m", "property": "how much a point defect lowers the lattice thermal conductivity", "of": {"defect": "Gd on C's site", "site": "4c (0.25, 0.25, 0.25)", "charge": 3, "unpaired_electrons": 0, "guest's_distance_from_that_site_in_r²SCAN_Å": 0.98, "masses_amu": {"Gd": 157.2, "C": 12.0}, "1e20_per_cm3_as_percent_of_the_atoms": 0.1}, "series": ["Defects on C's site in 3C-SiC, at a charge of +3, as scatterers of heat", "Gd on C's site in 3C-SiC, at each charge, as a scatterer of heat", "Gd on C's site in different crystals, at a charge of +3, as a scatterer of heat"], "method": {"programs": "VASP 6.6.1 for the forces, phono3py 4.13 for three-phonon scattering and the Boltzmann equation, FourPhonon 1.3 for four-phonon scattering, and our own scripts for the sum over the three lowest branches, isotope scattering (by Tamura's formula), relaxations, force constants and T-matrix", "steps": ["The defect's spin and starting structure were taken from a separate search of ours in VASP, among several structures. By that search's energies in r²SCAN, set against HSE06's band edges, this is its stable charge for Fermi levels from 0.35 to 1.11 eV above the valence-band top, in a gap of 2.23 eV.", "It was relaxed in r²SCAN in supercells of 64 and 216 sites, and from r²SCAN's structure in HSE06 and in PBEsol in 64, each at that method's own lattice constants, in a uniform background charge. Since one k-point can distort a defect in the small supercell, r²SCAN relaxed it there with 4 symmetric ones, and the force that one alone then leaves was taken out of the other two methods' relaxations. Its distances and stretching constants are given for the large supercell in r²SCAN, and for the small one in the other two.", "In each of those, force constants were calculated for the guest and its first neighbours, and for any far-moved or spin-bearing atoms and their neighbours, by moves of ±0.02 Å, with symmetry used for equivalent atoms. In r²SCAN's small supercell that was done for the nearest 19 atoms, out to about the second neighbours, and every method takes the outer ones' part from there. HSE06 and PBEsol take the change from the small supercell to the large one from r²SCAN. Further out, to about 8 Å, the change in the force constants comes from the defect's strain and the pure crystal's third-order constants.", "Each phonon's rate of scattering is the T-matrix's, which holds to all orders for one defect in an endless crystal (after Mingo and others, 2010). It's averaged over the defect's orientations, multiplied by the concentration, and added to the phonon's other rates. A rate that is given for a frequency is a weighted mean over the phonons within about 12% of it, each scaled to it as the fourth power (or within about 20% and as the square, for the pure crystal's). So near a sharp resonance it can be far from the rate at that very frequency. Mass and bonds interfere, so their separate parts don't add up to the whole. A resonance here is a frequency at which one scattering channel's phase shift rises through an odd multiple of π/2, where that channel scatters as strongly as it can. It may be sharp or very broad, and is counted only if the shift goes on by at least 0.1π before it falls back. The shifts are found with the crystal's spectrum smoothed over about 0.2% of its highest frequency, so a resonance that needs a sharper feature of that spectrum, such as a flat band's edge, isn't counted. In 200 tests on coarser grids of frequencies and wavevectors, 96% gave the same result within 3%. In the others the lowest resonance moved by up to 60%, or was found on only one grid.", "The pure crystal was relaxed in each method, at 0 K and with no thermal expansion. HSE06's was relaxed in r²SCAN with the hybrid's change in the forces and stress added, as found in a supercell of 64 atoms.", "Its harmonic force constants come from moving each atom by ±0.02 Å, in r²SCAN in a supercell of 216 atoms. HSE06's and PBEsol's are those, plus the method's own difference from r²SCAN in 64 atoms. Each supercell has one k-point, away from Γ, and a cutoff of 420 eV. The dipoles' long-range part has VASP's Born charges in PBEsol, and the electronic permittivity in r²SCAN from our DFT code. It's multiplied by 1.02 in HSE06 and 0.92 in PBEsol, as fitted to their distant force constants.", "Its third- and fourth-order constants were fitted to the forces in small, randomly shaken supercells, in r²SCAN and in PBEsol. HSE06 has no fit of its own. It takes r²SCAN's, with the third order multiplied by 1.02, the ratio of the two methods' cubic forces in one shaken supercell.", "The conductivity is the lattice's alone, with three-phonon, four-phonon and natural isotope scattering, and is a mean over directions unless one is named. Relaxation times were summed over a mesh of 29,791 wavevectors, except in the three lowest branches, which our own script summed over 6,000 distinct ones that crowd towards Γ. There the three- and four-phonon rates are interpolated, with the three-phonon ones near Γ calculated on meshes two and four times as fine. For longer waves than were calculated, both are taken to fall as the square of the frequency. What the full solution of the Boltzmann equation adds to the relaxation times' result was taken from a mesh of 9,261 wavevectors, and the tunnelling between branches was added."], "known_error": "This method missed our pass mark against measurements at 300 K. For 11 impurities that give few free carriers, r²SCAN's added thermal resistivity is typically off by a factor of 1.6, either way, where the mark was 1.5. The worst three are off by 2.5 to 3, and the conductivity itself typically by 22%. Of 21 pairs of their samples that differ clearly, 15 are in the right order. A twelfth impurity gave no result. It's much worse for dopants that give free carriers. For five in Si, 3C-SiC and GaN, the measured added resistivity is typically four times r²SCAN's, and can be far more, probably because the carriers' own scattering is left out. So these values aren't those of a crystal with that many free carriers. The change in the force constants is cut off beyond the nearest atoms, in every method alike. Against r²SCAN's own forces for a frozen sound wave, on ten dopants, that put the bonds' part of the scattering off by about 10% in the middle of the acoustic band, and by a typical factor of 1.5 (2.7 at worst) at the lowest frequencies tested, either way. Against published calculations of 12 defects, r²SCAN's added resistivity is within 40% for nine. For three shallow dopants it's about two to four times smaller than theirs, which we haven't explained."}, "results": {"r²SCAN": {"mean_conductivity_at_300_K_without_free_carriers_W_per_m_K": {"pure": 477, "1e17 per cm³": 472, "1e18 per cm³": 437, "1e19 per cm³": 300, "1e20 per cm³": 106, "1e21 per cm³": 24.6}, "defects_per_cm3_that_lower_it_by": {"a tenth": 1.3e+18, "half": 2e+19}, "with_1e20_defects_per_cm3": {"fall_at_300_K_percent": 78, "added_thermal_resistivity_at_300_K_m_K_per_kW": 7.3, "conductivity_at_300_K_with_part_of_the_scattering_W_per_m_K": {"the change of mass alone": 156, "the change of the bonds alone": 171}, "other_conductivities_W_per_m_K": {"at 200 K": {"pure": 921, "with_defects": 128}, "at 400 K": {"pure": 317, "with_defects": 93.0}, "at 600 K": {"pure": 190, "with_defects": 75.4}, "with boundaries that limit free paths to 20 nm, at 300 K": {"pure": 37.9, "with_defects": 25.1}, "with boundaries that limit free paths to 100 nm, at 300 K": {"pure": 115, "with_defects": 46.6}, "with boundaries that limit free paths to 1000 nm, at 300 K": {"pure": 282, "with_defects": 64.3}}, "below_which_half_of_the_heat_is_carried_by_relaxation_times_at_300_K": {"frequency_THz": {"pure": 5.7}, "free_path_nm": {"pure": 470}}, "mean_scattering_rates_of_phonons_at_300_K_per_ns": {"2 THz": {"by_the_defects": 13, "by_their_mass_alone": 2.6, "by_their_bonds_alone": 0.54, "in_the_pure_crystal": 1.9}, "3 THz": {"by_the_defects": 100, "by_their_mass_alone": 27, "by_their_bonds_alone": 5.2, "in_the_pure_crystal": 9.2}, "4 THz": {"by_the_defects": 300, "by_their_mass_alone": 350, "by_their_bonds_alone": 170, "in_the_pure_crystal": 8.1}, "6 THz": {"by_the_defects": 92, "by_their_mass_alone": 180, "by_their_bonds_alone": 99, "in_the_pure_crystal": 25}, "8 THz": {"by_the_defects": 210, "by_their_mass_alone": 71, "by_their_bonds_alone": 230, "in_the_pure_crystal": 28}, "12 THz": {"by_the_defects": 180, "by_their_mass_alone": 77, "by_their_bonds_alone": 190, "in_the_pure_crystal": 100}}}, "lowest_resonance": {"frequency_THz": 2.5}, "the_guest's_neighbours": [{"to": "2 Si", "distance_Å": 2.43, "stretching_constant_eV_per_Å2": 14.9}, {"to": "4 C", "distance_Å": 2.54, "stretching_constant_eV_per_Å2": 3.3}, {"to": "2 Si", "distance_Å": 2.79, "stretching_constant_eV_per_Å2": 6.5}], "C's_neighbours_in_the_pure_crystal": [{"to": "4 Si", "distance_Å": 1.89, "stretching_constant_eV_per_Å2": 10.0}], "principal_stiffnesses_against_moving_that_atom_alone_eV_per_Å2": {"Gd": [8.4, 20.0, 31.7], "C in the pure crystal": [25.4, 25.4, 25.4]}}, "HSE06": {"mean_conductivity_at_300_K_without_free_carriers_W_per_m_K": {"pure": 517, "1e17 per cm³": 508, "1e18 per cm³": 461, "1e19 per cm³": 298, "1e20 per cm³": 97.2, "1e21 per cm³": 22.5}, "defects_per_cm3_that_lower_it_by": {"a tenth": 8.9e+17, "half": 1.5e+19}, "with_1e20_defects_per_cm3": {"fall_at_300_K_percent": 81, "added_thermal_resistivity_at_300_K_m_K_per_kW": 8.4, "conductivity_at_300_K_with_part_of_the_scattering_W_per_m_K": {"the change of mass alone": 161, "the change of the bonds alone": 161}, "other_conductivities_W_per_m_K": {"at 200 K": {"pure": 986, "with_defects": 115}, "at 400 K": {"pure": 344, "with_defects": 86.7}, "at 600 K": {"pure": 207, "with_defects": 71.7}, "with boundaries that limit free paths to 20 nm, at 300 K": {"pure": 39.1, "with_defects": 25.6}, "with boundaries that limit free paths to 100 nm, at 300 K": {"pure": 121, "with_defects": 47.2}, "with boundaries that limit free paths to 1000 nm, at 300 K": {"pure": 305, "with_defects": 63.4}}, "below_which_half_of_the_heat_is_carried_by_relaxation_times_at_300_K": {"frequency_THz": {"pure": 5.8}, "free_path_nm": {"pure": 510}}, "mean_scattering_rates_of_phonons_at_300_K_per_ns": {"2 THz": {"by_their_mass_alone": 2.6, "in_the_pure_crystal": 1.9}, "3 THz": {"by_their_mass_alone": 27, "by_their_bonds_alone": 280, "in_the_pure_crystal": 8.5}, "4 THz": {"by_the_defects": 300, "by_their_mass_alone": 340, "in_the_pure_crystal": 7.4}, "6 THz": {"by_the_defects": 110, "by_their_mass_alone": 180, "by_their_bonds_alone": 130, "in_the_pure_crystal": 22}, "8 THz": {"by_the_defects": 230, "by_their_mass_alone": 72, "by_their_bonds_alone": 240, "in_the_pure_crystal": 28}, "12 THz": {"by_the_defects": 190, "by_their_mass_alone": 76, "by_their_bonds_alone": 190, "in_the_pure_crystal": 91}}}, "lowest_resonance": {"frequency_THz": 1.9}, "the_guest's_neighbours": [{"to": "2 Si", "distance_Å": 2.41, "stretching_constant_eV_per_Å2": 15.8}, {"to": "4 C", "distance_Å": 2.52, "stretching_constant_eV_per_Å2": 3.4}, {"to": "2 Si", "distance_Å": 2.78, "stretching_constant_eV_per_Å2": 7.0}], "C's_neighbours_in_the_pure_crystal": [{"to": "4 Si", "distance_Å": 1.88, "stretching_constant_eV_per_Å2": 10.5}], "principal_stiffnesses_against_moving_that_atom_alone_eV_per_Å2": {"Gd": [8.9, 20.5, 34.6], "C in the pure crystal": [26.1, 26.1, 26.1]}}, "PBEsol": {"mean_conductivity_at_300_K_without_free_carriers_W_per_m_K": {"pure": 463, "1e17 per cm³": 457, "1e18 per cm³": 423, "1e19 per cm³": 286, "1e20 per cm³": 99.0, "1e21 per cm³": 23.5}, "defects_per_cm3_that_lower_it_by": {"a tenth": 1.2e+18, "half": 1.8e+19}, "with_1e20_defects_per_cm3": {"fall_at_300_K_percent": 79, "added_thermal_resistivity_at_300_K_m_K_per_kW": 7.9, "conductivity_at_300_K_with_part_of_the_scattering_W_per_m_K": {"the change of mass alone": 148, "the change of the bonds alone": 157}, "other_conductivities_W_per_m_K": {"at 200 K": {"pure": 892, "with_defects": 121}, "at 400 K": {"pure": 306, "with_defects": 86.5}, "at 600 K": {"pure": 182, "with_defects": 70.1}, "with boundaries that limit free paths to 20 nm, at 300 K": {"pure": 37.5, "with_defects": 24.3}, "with boundaries that limit free paths to 100 nm, at 300 K": {"pure": 113, "with_defects": 44.3}, "with boundaries that limit free paths to 1000 nm, at 300 K": {"pure": 279, "with_defects": 60.6}}, "below_which_half_of_the_heat_is_carried_by_relaxation_times_at_300_K": {"frequency_THz": {"pure": 5.5}, "free_path_nm": {"pure": 510}}, "mean_scattering_rates_of_phonons_at_300_K_per_ns": {"2 THz": {"by_the_defects": 17, "by_their_mass_alone": 3.1, "by_their_bonds_alone": 0.6, "in_the_pure_crystal": 2.6}, "3 THz": {"by_their_mass_alone": 36, "by_their_bonds_alone": 5.7, "in_the_pure_crystal": 8.7}, "4 THz": {"by_the_defects": 280, "by_their_mass_alone": 490, "by_their_bonds_alone": 150, "in_the_pure_crystal": 7.2}, "6 THz": {"by_the_defects": 120, "by_their_mass_alone": 140, "by_their_bonds_alone": 150, "in_the_pure_crystal": 25}, "8 THz": {"by_the_defects": 200, "by_their_mass_alone": 69, "by_their_bonds_alone": 210, "in_the_pure_crystal": 32}, "12 THz": {"by_the_defects": 200, "by_their_mass_alone": 92, "by_their_bonds_alone": 200, "in_the_pure_crystal": 100}}}, "lowest_resonance": {"frequency_THz": 2.4}, "the_guest's_neighbours": [{"to": "2 Si", "distance_Å": 2.47, "stretching_constant_eV_per_Å2": 13.5}, {"to": "4 C", "distance_Å": 2.53, "stretching_constant_eV_per_Å2": 2.8}, {"to": "2 Si", "distance_Å": 2.78, "stretching_constant_eV_per_Å2": 6.5}], "C's_neighbours_in_the_pure_crystal": [{"to": "4 Si", "distance_Å": 1.89, "stretching_constant_eV_per_Å2": 10.1}], "principal_stiffnesses_against_moving_that_atom_alone_eV_per_Å2": {"Gd": [7.6, 18.9, 30.0], "C in the pure crystal": [24.3, 24.3, 24.3]}}}, "structure": {"host": {"cell_in_Å": {"r²SCAN": {"a": 4.354}, "HSE06": {"a": 4.344}, "PBEsol": {"a": 4.358}}, "sites_in_r²SCAN": [["Si", "4a", 0.0, 0.0, 0.0], ["C", "4c", 0.25, 0.25, 0.25]], "starting_structure": "a measured one from the Crystallography Open Database"}, "the_guest's_place_in_r²SCAN_as_fractions_of_the_cell": [0.475, 0.25, 0.25], "nearby_atoms_in_r²SCAN_in_Å_from_the_guest_with_x_along_a_and_y_in_the_plane_of_a_and_b": [["Gd", 0.0, 0.0, 0.0], ["Si", 0.57, 1.67, -1.67], ["Si", 0.57, -1.67, 1.67], ["C", 1.27, 2.2, -0.02], ["C", 1.27, -0.02, 2.2], ["C", 1.27, -2.2, 0.02], ["C", 1.27, 0.02, -2.2], ["Si", -2.31, -1.11, -1.11], ["Si", -2.31, 1.11, 1.11], ["Si", 2.39, 1.1, 1.1], ["Si", 2.39, -1.1, -1.1], ["C", -0.98, -2.09, -2.09], ["C", -0.98, 2.09, 2.09], ["C", -1.03, 2.26, -2.26], ["C", -1.03, -2.26, 2.26]]}, "notes": {"on all the methods": ["These values are for this defect alone, spread at random, with no clusters or precipitates. The higher concentrations may be far more than the crystal can dissolve.", "A charged defect comes with free carriers or with other defects that balance its charge, and their own scattering is left out, as is any heat that carriers conduct. For a shallow dopant, the free carriers can scatter more than the dopant does.", "The charge's pull on the ions is included only within the supercell. In 16 tests in r²SCAN, carrying it on to 11 Å by Coulomb's law typically raised the added resistivity by about 10% (from −4 to +21%), so it's probably a little low here, unless other charges screen that pull. The rates at the lowest frequencies typically rose by half, and at most nearly threefold, while some others fell. In 56 more tests it moved the lowest resonance by over 10% in about a tenth, and at most by a factor of two.", "The 4f electrons of Gd are held in the core, as many as Gd³⁺ has.", "In r²SCAN the guest has moved 1.0 Å off the site of the C that it replaces, so it isn't a plain substitution.", "Spin–orbit coupling is left out.", "In r²SCAN, the added resistivity at 1e20 per cm³ changes by 9.7% without the finest mesh of wavevectors, by relaxation times, and by 1.5% if the second neighbours' own force constants come from the strain alone.", "In the small supercell, one k-point leaves a force of up to 0.22 eV/Å in r²SCAN on the structure that was relaxed with several. So the defect feels its periodic images strongly there, and the other methods' differences from r²SCAN are less sure.", "The pure crystal's own force constants and scattering rates were calculated once beforehand, in 93 core-hours, which the runs below leave out.", "VASP prints its BRMIX warning once in a charged cell's first, rough run, since that starts from neutral atoms' density. That one is harmless."], "on r²SCAN": ["Left free, it lost some of the symmetry of r²SCAN's structure in the small supercell, but gained under 1 meV by that. The single k-point lacks that symmetry too and is the likely cause, so it was relaxed again with the symmetry held, and that is the structure used."], "on HSE06": ["Left free, it lost some of the symmetry of r²SCAN's structure in the small supercell, but gained only 3 meV by that. The single k-point lacks that symmetry too and is the likely cause, so it was relaxed again with the symmetry held, and that is the structure used."]}, "run_times": ["r²SCAN relaxation in VASP, 3 runs (64 to 216 atoms): 258 to 978 s each on 32 vCPUs (AMD EPYC, Intel Xeon).", "r²SCAN relaxation in VASP (64 atoms): 80 s on 16 vCPUs (Intel Xeon).", "r²SCAN force constants in VASP (64 atoms): 1,033 s on 16 vCPUs (Intel Xeon).", "the change in the force constants, and the supercell's stability, 4 runs: 1 to 2 s each on 4 vCPUs (AMD EPYC, Intel Xeon).", "r²SCAN force constants in VASP, 5 runs (216 atoms): 818 to 1,817 s each on 32 vCPUs (AMD EPYC, Intel Xeon).", "the T-matrix, and the Boltzmann equation in phono3py, 3 runs: 324 to 698 s each on 16 vCPUs (AMD EPYC).", "the scattering's phase shifts, for any resonances, 3 runs: 70 to 83 s each on 16 vCPUs (AMD EPYC, Intel Xeon).", "HSE06 relaxation in VASP, 2 runs (64 atoms): 272 to 374 s each on 16 vCPUs (Intel Xeon).", "HSE06 force constants in VASP (64 atoms): 1,917 s on 16 vCPUs (AMD EPYC).", "PBEsol relaxation in VASP (64 atoms): 112 s on 16 vCPUs (Intel Xeon).", "PBEsol force constants in VASP (64 atoms): 286 s on 16 vCPUs (AMD EPYC)."]}